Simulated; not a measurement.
{"material": "amorphous SiO₂/largely crystalline HfO₂ with an oxide layer of 75% Gd and 25% Sr", "family": "dipole layers between amorphous silica and largely crystalline hafnia", "design": {"dopant": "Sr", "codopant": "Gd", "share": 75}, "added_cations_1e14_per_cm2": {"Gd": 5.44, "Sr": 1.81}, "method": "Learned potentials made this structure. NEP89 quenched the two films, and PET-MAD relaxed them, and then, with every mass set to 25 u, melted the middle of the stack at 5000 K, held it at 3200 K for 4.5 ps, cooled it to 1400 K in 9 ps and then to 100 K, and relaxed it. r²SCAN in VASP at 420 eV (PAW, Γ point, dipole correction) then relaxed it for up to 12 steps, towards 0.12 eV/Å. Atoms tagged 0 stayed where the potentials put them, and those tagged 2 moved as one body. A threshold shift is the vacuum step of a blank, which is the same stack with a layer of HfO₂, less this stack's. The learned potential is poor for open 4f shells, so it melted Y in place of Gd, and only the DFT relaxation tells the two apart. There Gd is trivalent, with its 4f electrons held in the core, so their levels are left out of the gap. Our DFT code has no PAW file of Eu, Gd or Yb with 4f in the core, so VASP calculated these cells. The undoped ones are our DFT code's.", "check_against_measurements": {"summary": "This method missed its check against measured shifts twice. At first, against the stack with no layer, only three of La, Al, Y, Mg and Sc had the right sign, where four were asked. The blank was brought in after that, and Ti, Ta, Sr and three lanthanides were tried, the last with Y standing in for them in the melt. Differences between layers were then 0.32 V off (root mean square), where 0.25 was allowed and predicting no change gives 0.44. Against the blank, ten of the 11 shifts were too negative, and two of the three measured as positive weren't reproduced. The most negative shift was about twice the largest reported for it, and for the four new elements with negative measured shifts, differences were no better than predicting none. So the check supports a large change's direction, and not its size. Most measured doses are unknown, and two values are inferred from abstracts. The other elements, and the gap, thickness and energy, are unchecked.", "properties": {"threshold shift": {"bar": "missed, with differences between layers 0.32 V off, where 0.25 was allowed and predicting no change gives 0.44, and two of three measured positive shifts not reproduced", "least_change_taken_as_resolved": "0.75 V"}}}, "limits": "There is no silicon channel, gate metal or fixed charge, and the layer was put at the interface by hand. The potentials have no explicit long-range electrostatics. PET-MAD's energies favour large dipoles more than r²SCAN's do, so it probably exaggerates differences between layers. The slab's free faces can set its gap. The melt's height is fixed by an assumed volume for each oxide, which the added thickness mostly repeats.", "zero_of_the_shifts": "The blank only adds HfO₂ to HfO₂, which should shift nothing, yet its vacuum step lies 0.26 ± 0.05 V from that of the stack with no layer, for an unknown cause. So the zero of these shifts is unsure by about that much, and those from the blank were mostly more negative than the measured ones.", "cells": 128, "threshold_shift_V": {"mean": -0.618, "standard_error": 0.074}, "added_thickness_angstrom": {"mean": 2.61, "standard_error": 0.023}, "slab_gap_r2SCAN_plus_HSE06_opening_eV": {"mean": 4.893, "standard_error": 0.051}, "energy_per_cation_from_crystalline_oxide_eV": {"mean": -0.407, "standard_error": 0.029}, "single_cells_shifts_V": [0.25, -1.16, -1.02, -1.35, -0.79, -0.85, 0.27, -0.88, 0.72, -0.34, -0.34, -1.31, -1.32, -2.21, 0.32, -0.6, 0.45, -0.85, 0.78, -0.26, 0.31, -1.48, 0.02, -0.32, -0.36, 0.29, -2.62, -0.58, -1.93, -0.68, 0.15, -0.86, -1.6, -0.91, -0.1, -0.64, -0.29, 1.19, -1.19, -1.41, -1.78, -1.99, -1.06, -0.89, -1.15, 0.68, -1.08, 0.46, -1.0, 0.16, -1.32, -0.4, 0.18, 1.11, 0.01, -0.83, 0.4, -1.1, -1.09, -0.9, -2.17, -1.03, 0.04, -1.26, -2.15, 0.37, -0.75, 0.12, -1.35, -0.55, 0.91, 0.87, 0.19, -1.26, -0.32, -1.24, -0.68, -2.33, -2.47, -0.52, -1.79, -0.98, 0.28, -0.28, -0.25, -0.6, -0.91, 0.23, -1.2, 0.29, -0.55, -0.3, 0.28, -0.62, -1.18, 0.33, -0.7, -0.23, -0.85, -1.58, -0.88, -1.24, -1.03, -2.51, -0.95, -0.02, 1.3, -0.36, -0.25, -0.16, -0.9, -1.35, -1.98, 0.69, -0.08, -0.34, -1.36, -1.36, -0.18, -0.18, -1.3, -0.39, 0.82, -0.61, -1.46, -1.64, 0.17, -0.19], "report": "Means over 128 cells, each ± its standard error. Learned potentials melted, quenched and relaxed them, and r²SCAN relaxed their middles further.\nThreshold shift from the blank: −0.62 ± 0.07 V. Single cells scatter by 0.84 V, with quartiles of −1.19, −0.63 and +0.01 V.\nThat is a dipole of −0.23 ± 0.03 D for each added cation, counted positive where the hafnia's side is positive.\nFrom the stack with no layer, the shift would be −0.35 ± 0.08 V. The check against measurements didn't settle which zero is better.\nFormal ionic charges on the same atoms, with no electronic screening, would give −0.38 ± 0.28 V from the blank.\nMeasured with Gd alone, in other stacks: about −0.35 V from a cap of unknown dose, though +0.11 V without the gate's silicon overlayer (Caraveo-Frescas et al., Applied Physics Letters, 2012).\nMeasured with Sr alone, in other stacks: the most negative of five caps of unknown dose (Kirsch et al., Applied Physics Letters, 2008), whose shifts were 0.25 to 0.6 V in size (Sivasubramani et al., VLSI Symposium 2007).\nGd: effective coordination number 5.3, with Gd–O bonds of 2.29 Å. Of its oxygens, 45% also bind Si and 58% Hf. Its depths have a standard deviation of 1.9 Å.\nSr: effective coordination number 5.2, with Sr–O bonds of 2.54 Å. Of its oxygens, 56% also bind Si and 47% Hf. Its depths have a standard deviation of 2.0 Å.\nAgainst the stack with no layer, Si–O–Si bridges change by −2.2 ± 0.2 a cell, and oxygens on just one Si by +4.5 ± 0.4. Against the blank, whose HfO₂ itself opens about two bridges, they change by −0.1 ± 0.2 and +0.4 ± 0.4.\nThickness added to the stack with no layer: +2.61 ± 0.02 Å. The melt was held 2.72 Å taller, by an assumed 37.5 Å³ for each added cation with its oxygen, so this thickness mostly repeats an input.\nGap of the whole slab: 4.89 ± 0.05 eV, against 5.09 in the blank. It is r²SCAN's mean of 3.87 eV, plus the 1.02 eV that HSE06 adds in 4 of the cells.\nIn r²SCAN the highest filled state lies 93% on O, with 25% in the two unmelted outer layers. In r²SCAN the lowest empty state lies 57% on Hf, 25% on O, 9% on Gd, 8% on Si, with 62% in the two unmelted outer layers. A state's shares are of its weight inside VASP's PAW spheres, and another division would give other shares.\nEnergy to take in a cation from Gd₂O₃ (space group 206, relaxed in r²SCAN in VASP) and SrO (space group 225, relaxed in r²SCAN in VASP): −0.41 ± 0.03 eV. It includes what the fast quench leaves in the glass.\nThe learned potential is poor for open 4f shells, so it melted Y in place of Gd, and only the DFT relaxation tells the two apart. The undoped ones are our DFT code's.\nr²SCAN's root mean square force on the melted atoms was 0.29 eV/Å before it relaxed them. The largest force left in a cell has a median of 0.17 eV/Å, and is at most 1.35.", "run_times": ["melt and quench of 2 cells with the learned potential PET-MAD, 64 runs (163 atoms): 2,127 to 6,183 s each on 4 vCPUs (AMD EPYC, Intel Xeon).", "r²SCAN relaxation in VASP, 128 runs (163 atoms): 764 to 6,133 s each on 16 vCPUs (AMD EPYC, Intel Xeon).", "HSE06 single point in VASP, 4 runs (163 atoms): 1,410 to 1,821 s each on 16 vCPUs (AMD EPYC, Intel Xeon)."]}